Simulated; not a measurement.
{"series": "Guests making the same hops into vacancies of amorphous Ta₄N₅, in which only the guest changes", "guest": "Si", "host": "amorphous Ta₄N₅", "what": "One Si atom on a site of Ta, hopping into a vacancy of that site's element beside it. A real glass needn't diffuse by vacancies, which can close up, above all when it's warm.", "method": "Plane-wave PAW DFT in our DFT code, in neutral cells at the host's own lattice, with a Gaussian smearing of 0.1 eV and no vibrational terms. r²SCAN relaxed the atoms to about 0.025 eV/Å, and ran climbing-image elastic bands to 0.06, at the one k-point (¼, ¼, ¼) and without the program's default test that a top has only one unstable direction. Its energies are single points with a search for lower electronic states, on a shifted 2×2×2 mesh, with a smooth cutoff centred on 510 eV, and are extrapolated to no smearing. PBEsol and RPBE have the same structures, scaled to the host's volume in that functional, with no relaxation or search of their own, so a very low barrier can come out negative. They start from r²SCAN's state, or for a foreign guest from V to Ni afresh, with a moment on it.", "search": "The learned potential PET-MAD-S 1.6 tried 24 random vacancies, each with up to three of its nearest like atoms. 24 stayed open at both ends of a hop with a barrier, and each took its easiest such hop. r²SCAN ran 12 of them for the host's own atom, and these are among those that it confirmed. So they aren't a fair sample of all its sites, and probably favour that atom over a guest. A guest starts from that atom's band. The potential also relaxed three bowed paths for it, and r²SCAN ran the lowest that went another way, if that was about as low. Other neighbours' hops, and the vacancy's way back round the guest, weren't tried.", "definitions": "The substitution energy is that of exchanging a host atom for the guest, with both elements as reservoirs. It and the binding count from any lower state to which the host relaxed once its atom was put back (host_settled_by_eV). A vacancy's formation energy is against its own element too. The binding is positive where the guest makes the vacancy cheaper to form. The barrier is the path's top over its start. The activation over the host's own atom is the guest's barrier, less that atom's on the same hop and less the binding. An element's reference is its crystal, relaxed in each functional: diamond-type Si; body-centred cubic Ta. A rate is (kT/h) exp(−barrier/kT), with that prefactor assumed, for a guest that is already at the start. It ignores the hop back, and so is no rate of diffusion. Neighbours lie within 0.45 Å of the sum of the two covalent radii. Charges and volumes are Bader's, and are null where the program warned of unstable basins at or beside the guest, and for Be, whose charges proved erratic. Moments are Hirshfeld's, and in a host that is otherwise no magnet a small one on the cell alone may be an artefact. atoms_near lists those within 3.6 Å of the guest, by their x, y and z from it in Å. band is at the one k-point, and gives each image's distance of the guest from its start in Å, and its energy in eV. Of the other bands, an unfinished one was usually stopped as too high, so its top is no saddle, and one to no well ends under 0.05 eV below its top. band's_warnings are the program's own codes. estimated_change_at_a_relaxed_volume_eV comes from the pressures and the bulk modulus, and isn't included in any value.", "lab_check": "This sort of host hasn't been checked. In metallic glasses, changes between guests in the main method's mean activation over the host's own atom missed those in measured activation energies of diffusion by 105% of their size.", "known_errors": "Sites differ, and one guest's barriers in one host scatter by a median 60% of their mean. A missed path leaves a barrier too high. Twice as many bowed paths from another seed moved 48 barriers by a mean of 0.000 eV (0.0% of their mean size). Going from the one k-point to the mesh moved 1309 barriers of voids and vacancies by a mean of 0.05 eV (5% of their mean size), and a 3×3×3 mesh then moved 16 voids' barriers by a mean of 0.02 eV (1% of their mean size). VASP's r²SCAN, on the same structures, differed from 23 barriers by a mean of 0.005 eV (0.5% of their mean size). The test of a top's order left 13 voids' barriers unchanged, 12 of them in metallic glasses. Three more, in trial cells of nitrides, gave no comparison, as the repeat found a lower start. No larger cell was tried.", "the_host": {"cells": "3 periodic cells with no surface, chosen from four or five for a low energy and no strong Bragg peak, though so small a cell can be partly ordered or demixed. Learned potentials quenched them from the melt (NEP89, under 1 GPa, at about 600 K/ps), with springs to keep hot anions from pairing. The learned PET-MAD-S 1.6 annealed each briefly and kept whichever of 330 or more local disturbances, swaps of unlike atoms among them, lowered it, and r²SCAN relaxed it to about zero stress. Such a glass can still settle further, and a deposited film can be more porous, less pure or crystalline.", "atoms_in_a_cell": {"N": 65, "Ta": 52}, "in_r²SCAN_without_spin": {"density_g_cm3": 12.26, "one_cell's_rough_bulk_modulus_GPa": 240, "states_at_the_Fermi_level_per_eV_and_atom": 0.22, "mean_Bader_charges_e": {"N": -1.66, "Ta": 2.08}}}, "over_the_hops": {"on_Ta_sites": {"substitution_energy_eV": {"count": 4, "mean": {"PBEsol": 1.24, "RPBE": 1.07}, "r²SCAN's_range": [0.7], "r²SCAN's_standard_error": 0.17, "methods'_agreement_beyond_0.05_eV": {"on_each_member's_sign": {"agree": 4, "disagree": 0}, "on_each_pair's_order": {"agree": 6, "disagree": 0}}}, "binding_to_the_vacancy_eV": {"count": 4, "mean": {"PBEsol": 0.3, "RPBE": 0.21}, "r²SCAN's_range": [-0.12], "r²SCAN's_standard_error": 0.27, "methods'_agreement_beyond_0.05_eV": {"on_each_member's_sign": {"agree": 1, "disagree": 0, "too_close_to_tell": 3}, "on_each_pair's_order": {"agree": 4, "disagree": 0, "too_close_to_tell": 2}}}, "barrier_eV": {"count": 4, "mean": {"r²SCAN": 0.58, "PBEsol": 0.62, "RPBE": 0.58}, "r²SCAN's_range": [0.18, 1.26], "r²SCAN's_standard_error": 0.24, "methods'_agreement_beyond_0.05_eV": {"on_each_member's_sign": {"agree": 4, "disagree": 0}, "on_each_pair's_order": {"agree": 5, "disagree": 0, "too_close_to_tell": 1}}}, "activation_over_the_host's_own_atom_eV": {"count": 4, "mean": {"PBEsol": -0.62, "RPBE": -0.57}, "r²SCAN's_range": [-0.05], "methods'_agreement_beyond_0.05_eV": {"on_each_member's_sign": {"agree": 3, "disagree": 1}, "on_each_pair's_order": {"agree": 5, "disagree": 0, "too_close_to_tell": 1}}}}}, "hops": [{"hop": 1, "cell": 1, "between_sites_of": "Ta", "barrier_eV": {"r²SCAN": 0.53, "PBEsol": 0.58, "RPBE": 0.48}, "end_over_start_eV": {"r²SCAN": -0.12, "PBEsol": 0.07, "RPBE": 0.09}, "substitution_energy_eV": {"r²SCAN": 1.29, "PBEsol": 1.44}, "binding_to_the_vacancy_eV": {"r²SCAN": -0.02, "PBEsol": 0.13, "RPBE": 0.05}, "activation_over_the_host's_own_atom_eV": {"r²SCAN": -0.79, "PBEsol": -1.04}, "barrier_of_the_host's_own_atom_eV": {"r²SCAN": 1.34, "RPBE": 1.34}, "vacancy's_formation_energy_with_no_guest_eV": {"PBEsol": 1.95, "RPBE": 0.97}, "log10_of_the_hop's_rate_per_s": {"100 °C": {"r²SCAN": 5.7, "PBEsol": 5.0, "RPBE": 6.5, "spread": 1.5}, "400 °C": {"r²SCAN": 9.2, "PBEsol": 8.8, "RPBE": 9.6, "spread": 0.8}}, "in_r²SCAN": {"with_no_vacancy": {"distance_from_the_site_Å": 0.7, "neighbours": {"N": {"count": 4, "shortest_Å": 1.72, "mean_Å": 1.75}, "Ta": {"count": 5, "shortest_Å": 2.84, "mean_Å": 2.98}}, "charge_e": 3.14, "volume_Å³": 3.4, "moment_μB": 0.0}, "at_the_start": {"neighbours": {"N": {"count": 4, "shortest_Å": 1.72, "mean_Å": 1.76}, "Ta": {"count": 3, "shortest_Å": 2.88, "mean_Å": 2.91}}, "charge_e": 3.12, "volume_Å³": 3.8, "moment_μB": 0.0, "atoms_near": "N -1.23 0.72 -0.97; N -0.01 -1.41 1.03; N 0.30 1.06 1.35; N 1.47 0.55 -0.98; Ta 0.10 2.34 -1.67; Ta 2.17 1.83 0.69; Ta 0.92 -0.33 2.77; N -0.94 -2.68 -1.19; N 1.94 -2.16 -1.19; Ta 0.49 -3.24 0.10; N 0.83 3.35 0.11; N -2.42 2.17 1.31; N -0.10 -0.97 -3.37; Ta -1.80 -2.07 2.21; Ta -0.46 3.06 1.74; N -3.02 -0.75 1.74"}, "at_the_top": {"neighbours": {"N": {"count": 3, "shortest_Å": 1.67, "mean_Å": 1.7}, "Ta": {"count": 4, "shortest_Å": 2.96, "mean_Å": 3.09}}, "charge_e": 2.97, "volume_Å³": 4.9, "moment_μB": 0.0, "atoms_near": "N -0.58 0.77 -1.37; N 0.52 -1.43 0.80; N 0.88 1.12 0.96; N -2.16 -0.43 1.24; Ta 1.67 -0.20 2.43; N -0.28 -2.57 -1.48; N -1.68 2.37 0.90; Ta -1.25 -1.86 2.07; N 2.43 0.97 -1.63; Ta -1.59 1.13 2.43; Ta 0.80 2.41 -1.98; N -0.28 -0.64 3.28; Ta 2.79 1.89 0.17; Ta -2.10 2.35 -1.23; Ta 1.27 -3.14 -0.28; Ta 0.26 3.22 1.35"}, "moving_most_across_the_top": "the guest", "at_the_end": {"neighbours": {"N": {"count": 4, "shortest_Å": 1.74, "mean_Å": 1.78}, "Ta": {"count": 2, "shortest_Å": 2.99, "mean_Å": 3.0}}, "charge_e": 3.12, "volume_Å³": 3.8, "moment_μB": 0.0}, "neighbours_left_behind": 5, "other_atoms_that_moved_over_1_Å": [], "band": [[0.0, 0.0], [0.2, 0.27], [0.8, 0.57], [1.1, 0.13], [1.1, -0.1], [1.1, 0.09], [1.3, 0.25], [1.5, -0.06]], "band's_warnings": ["neb_end_point"], "moved_with_spin": false, "rise_in_the_cell's_pressure_from_start_to_top_GPa": 0.52, "estimated_change_at_a_relaxed_volume_eV": {"barrier": 0.0}}}, {"hop": 2, "cell": 1, "between_sites_of": "Ta", "doubts": ["Some of these results are doubtful; see the notes after them."], "barrier_eV": {"r²SCAN": 0.34, "PBEsol": 0.28, "RPBE": 0.43}, "end_over_start_eV": {"r²SCAN": -1.5, "PBEsol": -1.6, "RPBE": -1.17}, "substitution_energy_eV": {"PBEsol": 1.67, "RPBE": 1.4}, "binding_to_the_vacancy_eV": {"PBEsol": 1.17, "RPBE": 0.99}, "activation_over_the_host's_own_atom_eV": {"PBEsol": -1.11}, "barrier_of_the_host's_own_atom_eV": {"r²SCAN": 0.24, "PBEsol": 0.23, "RPBE": 0.36}, "vacancy's_formation_energy_with_no_guest_eV": {"r²SCAN": 3.36, "PBEsol": 3.97, "RPBE": 2.84}, "log10_of_the_hop's_rate_per_s": {"100 °C": {"r²SCAN": 8.4, "PBEsol": 9.0, "RPBE": 7.1, "spread": 1.9}, "400 °C": {"r²SCAN": 10.6, "PBEsol": 11.0, "RPBE": 9.9, "spread": 1.1}}, "host_settled_by_eV": {"r²SCAN": 0.03}, "in_r²SCAN": {"with_no_vacancy": {"distance_from_the_site_Å": 0.5, "neighbours": {"N": {"count": 2, "shortest_Å": 1.79, "mean_Å": 1.81}, "Ta": {"count": 5, "shortest_Å": 2.63, "mean_Å": 2.93}}, "volume_Å³": 12.3, "moment_μB": 0.0}, "at_the_start": {"neighbours": {"N": {"count": 3, "shortest_Å": 1.75, "mean_Å": 1.81}, "Ta": {"count": 6, "shortest_Å": 2.7, "mean_Å": 2.98}}, "charge_e": 1.73, "volume_Å³": 10.0, "moment_μB": 0.0, "atoms_near": "N 1.22 -0.29 1.22; N 0.25 -1.39 -1.06; N 1.13 1.26 -0.92; Ta -2.64 0.55 0.09; Ta 0.46 0.24 -2.68; Ta 2.09 1.70 0.96; N -2.56 -1.47 0.06; Ta -0.60 2.33 2.05; Ta 0.00 3.07 -0.88; Ta 0.58 -0.43 3.16; N -1.48 -0.61 -2.82; Ta 3.04 -1.19 1.01; Ta 1.67 -2.46 -1.71; N -0.76 -1.82 2.84; N -0.68 2.05 -2.75; N -2.54 1.95 1.59"}, "at_the_top": {"neighbours": {"N": {"count": 2, "shortest_Å": 1.71, "mean_Å": 1.73}, "Ta": {"count": 3, "shortest_Å": 2.63, "mean_Å": 2.94}}, "charge_e": 1.73, "volume_Å³": 10.7, "moment_μB": 0.0}, "moving_most_across_the_top": "the guest", "at_the_end": {"neighbours": {"N": {"count": 4, "shortest_Å": 1.72, "mean_Å": 1.77}, "Ta": {"count": 1, "shortest_Å": 3.22, "mean_Å": 3.22}}, "charge_e": 3.15, "volume_Å³": 3.5, "moment_μB": 0.0}, "jump_Å": 3.32, "neighbours_left_behind": 7, "other_atoms_that_moved_over_1_Å": ["N 1.5"], "band": [[0.0, 0.0], [0.9, 0.37], [1.5, -0.29], [1.9, -0.21], [2.8, -0.04], [3.1, -0.23], [3.3, -1.5]], "other_bands'_tops_eV": ["0.37"], "moved_with_spin": false, "rise_in_the_cell's_pressure_from_start_to_top_GPa": -0.68, "estimated_change_at_a_relaxed_volume_eV": {"barrier": 0.01}}, "notes_on_the_results": {"doubts": ["At the start, a host atom lies over 1 Å from its place in the hop of the host's own atom."]}}, {"hop": 3, "cell": 3, "between_sites_of": "Ta", "barrier_eV": {"r²SCAN": 0.18, "PBEsol": 0.11, "RPBE": 0.21}, "end_over_start_eV": {"r²SCAN": -1.43, "PBEsol": -1.34, "RPBE": -1.11}, "substitution_energy_eV": {"r²SCAN": 1.08, "PBEsol": 1.1, "RPBE": 0.95}, "binding_to_the_vacancy_eV": {"r²SCAN": -0.12, "PBEsol": -0.04, "RPBE": -0.17}, "activation_over_the_host's_own_atom_eV": {"r²SCAN": -0.39, "PBEsol": -0.52, "RPBE": -0.42}, "barrier_of_the_host's_own_atom_eV": {"r²SCAN": 0.69, "PBEsol": 0.67, "RPBE": 0.8}, "vacancy's_formation_energy_with_no_guest_eV": {"r²SCAN": 1.88, "PBEsol": 2.37, "RPBE": 1.44}, "log10_of_the_hop's_rate_per_s": {"100 °C": {"r²SCAN": 10.5, "PBEsol": 11.4, "RPBE": 10.1, "spread": 1.3}, "400 °C": {"r²SCAN": 11.8, "PBEsol": 12.3, "RPBE": 11.6, "spread": 0.7}}, "in_r²SCAN": {"with_no_vacancy": {"distance_from_the_site_Å": 0.5, "neighbours": {"N": {"count": 3, "shortest_Å": 1.73, "mean_Å": 1.76}, "Ta": {"count": 4, "shortest_Å": 2.65, "mean_Å": 2.84}}, "charge_e": 2.12, "volume_Å³": 7.5, "moment_μB": 0.0}, "at_the_start": {"neighbours": {"N": {"count": 3, "shortest_Å": 1.73, "mean_Å": 1.75}, "Ta": {"count": 5, "shortest_Å": 2.77, "mean_Å": 3.03}}, "charge_e": 2.28, "volume_Å³": 7.2, "moment_μB": 0.0, "atoms_near": "N 0.81 0.00 -1.53; N 0.00 1.34 1.12; N 0.96 -0.91 1.19; N -0.98 -2.35 -0.11; Ta -2.48 -1.16 0.43; N -1.43 1.62 -1.76; Ta 0.52 0.13 2.82; Ta 0.25 -2.72 1.39; Ta -2.87 1.39 -0.43; Ta -0.08 0.92 -3.11; N -2.78 0.67 1.63; N 2.67 2.00 0.16; Ta 1.89 -1.40 -2.47; Ta -1.52 2.15 2.28; Ta 1.31 2.78 1.64"}, "at_the_top": {"neighbours": {"N": {"count": 3, "shortest_Å": 1.67, "mean_Å": 1.7}, "Ta": {"count": 3, "shortest_Å": 2.85, "mean_Å": 3.04}}, "charge_e": 2.8, "volume_Å³": 5.7, "moment_μB": 0.0}, "moving_most_across_the_top": "the guest", "at_the_end": {"neighbours": {"N": {"count": 4, "shortest_Å": 1.71, "mean_Å": 1.75}, "Ta": {"count": 3, "shortest_Å": 2.85, "mean_Å": 2.98}}, "charge_e": 3.17, "volume_Å³": 3.4, "moment_μB": 0.0, "cell's_moment_μB": 0.6}, "jump_Å": 1.31, "neighbours_left_behind": 4, "other_atoms_that_moved_over_1_Å": [], "band": [[0.0, 0.0], [0.1, 0.06], [0.4, 0.16], [0.7, -0.09], [1.0, -0.75], [1.3, -1.38], [1.3, -1.42]], "moved_with_spin": false, "rise_in_the_cell's_pressure_from_start_to_top_GPa": -0.12, "estimated_change_at_a_relaxed_volume_eV": {"barrier": 0.0}}}, {"hop": 4, "cell": 3, "between_sites_of": "Ta", "barrier_eV": {"r²SCAN": 1.26, "PBEsol": 1.51, "RPBE": 1.22}, "end_over_start_eV": {"r²SCAN": -0.5, "PBEsol": -0.62, "RPBE": -0.41}, "substitution_energy_eV": {"r²SCAN": 0.7, "PBEsol": 0.76, "RPBE": 0.74}, "binding_to_the_vacancy_eV": {"r²SCAN": -0.07, "PBEsol": -0.07, "RPBE": -0.02}, "activation_over_the_host's_own_atom_eV": {"r²SCAN": -0.05, "PBEsol": 0.18, "RPBE": -0.04}, "barrier_of_the_host's_own_atom_eV": {"r²SCAN": 1.38, "PBEsol": 1.4, "RPBE": 1.28}, "vacancy's_formation_energy_with_no_guest_eV": {"r²SCAN": 1.38, "PBEsol": 1.85}, "log10_of_the_hop's_rate_per_s": {"100 °C": {"r²SCAN": -4.2, "PBEsol": -7.5, "RPBE": -3.5, "spread": 4.0}, "400 °C": {"r²SCAN": 3.7, "PBEsol": 1.8, "RPBE": 4.0, "spread": 2.2}}, "in_r²SCAN": {"with_no_vacancy": {"distance_from_the_site_Å": 0.4, "neighbours": {"N": {"count": 4, "shortest_Å": 1.7, "mean_Å": 1.75}, "Ta": {"count": 5, "shortest_Å": 2.89, "mean_Å": 3.02}}, "charge_e": 3.15, "volume_Å³": 3.3, "moment_μB": 0.0}, "at_the_start": {"neighbours": {"N": {"count": 4, "shortest_Å": 1.71, "mean_Å": 1.76}, "Ta": {"count": 5, "shortest_Å": 2.87, "mean_Å": 2.96}}, "charge_e": 3.14, "volume_Å³": 3.4, "moment_μB": 0.0}, "at_the_top": {"neighbours": {"N": {"count": 3, "shortest_Å": 1.67, "mean_Å": 1.68}, "Ta": {"count": 5, "shortest_Å": 2.65, "mean_Å": 3.02}}, "charge_e": 3.03, "volume_Å³": 4.3, "moment_μB": 0.0, "atoms_near": "N 1.19 1.11 0.36; N -1.00 -0.29 1.31; N -0.45 -1.10 -1.22; N -1.96 1.44 -0.80; Ta -2.61 -0.43 -0.14; N 1.30 -2.19 1.38; N 0.19 1.18 -2.70; N 2.36 -0.29 -1.90; Ta 0.51 1.54 2.58; Ta 0.74 -0.85 -2.91; Ta 2.00 1.73 -1.69; N 1.67 -0.14 2.66; Ta -0.06 -1.44 2.82; N -1.36 2.28 1.97; Ta 3.07 0.65 1.37"}, "moving_most_across_the_top": "the guest", "at_the_end": {"neighbours": {"N": {"count": 4, "shortest_Å": 1.76, "mean_Å": 1.78}, "Ta": {"count": 5, "shortest_Å": 2.8, "mean_Å": 3.01}}, "charge_e": 3.12, "volume_Å³": 3.4, "moment_μB": 0.0}, "jump_Å": 3.12, "neighbours_left_behind": 6, "other_atoms_that_moved_over_1_Å": [], "band": [[0.0, 0.0], [0.6, 0.45], [1.0, 0.21], [1.4, 0.79], [1.6, 0.59], [2.1, 1.27], [2.8, -0.16], [2.9, -0.44], [2.8], [2.9, -0.55], [3.1, -0.47]], "band's_warnings": ["neb_end_point"], "other_bands'_tops_eV": ["1.40"], "moved_with_spin": false, "rise_in_the_cell's_pressure_from_start_to_top_GPa": 1.16, "estimated_change_at_a_relaxed_volume_eV": {"barrier": 0.0}}}], "run_times": ["r²SCAN relaxations and elastic bands in our DFT code, for a hop into a vacancy, 8 runs (116 atoms): 29 to 87 s each on one H200.", "searches for lower electronic states, and single points in r²SCAN, PBEsol and RPBE, in our DFT code, 14 runs (116 to 117 atoms): 40 to 170 s each on one H200.", "a search for paths on the learned potential PET-MAD-S 1.6, 4 runs (116 atoms): 714 to 1,020 s each on 4 vCPUs (AMD EPYC).", "r²SCAN relaxations in our DFT code, of a guest on the host's site, 4 runs (117 atoms): 305 to 595 s each on 8 vCPUs (AMD EPYC, Intel Xeon).", "r²SCAN relaxation of an element's crystal in our DFT code, 2 runs (1 to 2 atoms): 6 to 11 s each on 8 vCPUs (AMD EPYC).", "PBEsol relaxation of an element's crystal in our DFT code, 2 runs (1 to 2 atoms): 5 to 8 s each on 8 vCPUs (AMD EPYC).", "RPBE relaxation of an element's crystal in our DFT code, 2 runs (1 to 2 atoms): 6 to 9 s each on 8 vCPUs (AMD EPYC).", "searches for lower electronic states, and single points in r²SCAN, PBEsol and RPBE, in our DFT code, 2 runs (117 atoms): 46 to 49 s each on one H100."]}